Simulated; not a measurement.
{"material": "amorphous SiO₂/largely crystalline HfO₂ with an oxide layer of 75% Pr and 25% Sc", "family": "dipole layers between amorphous silica and largely crystalline hafnia", "design": {"dopant": "Pr", "codopant": "Sc", "share": 25}, "added_cations_1e14_per_cm2": {"Pr": 5.44, "Sc": 1.81}, "method": "Learned potentials made this structure. NEP89 quenched the two films, and PET-MAD relaxed them, and then, with every mass set to 25 u, melted the middle of the stack at 5000 K, held it at 3200 K for 4.5 ps, cooled it to 1400 K in 9 ps and then to 100 K, and relaxed it. r²SCAN in our DFT code at 500 eV (PAW, Γ point, dipole correction) then relaxed it for up to 12 steps, towards 0.12 eV/Å. Atoms tagged 0 stayed where the potentials put them, and those tagged 2 moved as one body. The undoped stacks' and crystalline oxides' values were calculated beforehand in our DFT code, with the same PAW files. A threshold shift is the vacuum step of a blank, which is the same stack with a layer of HfO₂, less this stack's. The learned potential is poor for open 4f shells, so it melted La in place of Pr, and only the DFT relaxation tells the two apart. There Pr is trivalent, with its 4f electrons held in the core, so their levels are left out of the gap.", "check_against_measurements": "This method missed its check: for six elements, differences between mean shifts were 0.32 V off, where 0.25 was allowed and predicting no change gives 0.44. That supports a large change's direction, and not its size. The other quantities are unchecked. No measured shift was compared for Pr. Measured with Sc alone, in other stacks: −0.05 V for a whole film of its oxide, with fixed charge taken out (Adachi et al., ECS Transactions 11(4), 157, 2007).", "limits": "There is no silicon channel, gate metal or fixed charge, and the layer was put at the interface by hand. The potentials have no explicit long-range electrostatics. PET-MAD's energies favour large dipoles more than r²SCAN's do, so it probably exaggerates differences between layers. The slab's free faces can set its gap. The melt's height is fixed by an assumed volume for each oxide, which the added thickness mostly repeats.", "note": "This is one small glass. Its step scatters from glass to glass by 0.6 to 1.2 V, depending on the layer, so only the mean of many is a prediction. A state's shares are as our DFT code divides it among the atoms, and another division would give other shares.", "caution": "Some of these results are doubtful; see the notes after them.", "zero_of_the_shifts": "The blank only adds HfO₂ to HfO₂, which should shift nothing, yet its vacuum step lies 0.26 ± 0.05 V from that of the stack with no layer, for an unknown cause. So the zero of these shifts is unsure by about that much, and those from the blank were mostly more negative than the measured ones.", "threshold_shift_of_all_cells_V": {"mean": -0.651, "standard_error": 0.072, "cells": 128, "mean_from_the_stack_with_no_layer": -0.387}, "r2SCAN": {"vacuum_step_hafnia_less_silica_eV": -1.666, "slab_gap_eV": 4.133, "highest_filled_state_shares": {"Si": 0.02, "O": 0.95, "Hf": 0.01, "Sc": 0.0, "Pr": 0.02}, "lowest_empty_state_shares": {"Si": 0.0, "O": 0.39, "Hf": 0.6, "Sc": 0.0, "Pr": 0.0}, "threshold_shift_V": 0.158, "largest_force_left_eV_per_angstrom": 0.081, "dopants": {"Pr": {"effective_coordination_number": 5.41, "oxygen_bond_angstrom": 2.431, "share_of_its_oxygens_on_Si": 0.78, "share_of_its_oxygens_on_Hf": 0.48}, "Sc": {"effective_coordination_number": 5.78, "oxygen_bond_angstrom": 2.128, "share_of_its_oxygens_on_Si": 0.23, "share_of_its_oxygens_on_Hf": 1.0}}, "Si_O_Si_bridges": 34, "oxygens_on_one_Si": 29, "O_O_bonds": 0}, "structure_from_the_learned_potentials": {"cell_angstrom": [10.5, 10.5, 29.0], "elements": "Si O O O O O O Si O Si O O Si O Si Si O O O O O O O Si O Si Si Si O Si O O Si O Si O O O Si Si O O O O O O Si Si O O O O O O Si Si O O O O O Si Si O O O O Si O Si O Si O Hf Hf O Hf Hf Hf O O Hf Hf O O Hf Hf O Hf O O O O O O O Hf O Hf Hf O O O Hf O O O O O O Hf O O Hf O O O Hf O O O Hf O O O Hf O Hf O O O O O O O Hf Hf O Hf Hf O O O O O Sc O Pr O O O O O Pr O Sc O Pr Pr Pr O O Pr O", "tags": "00010101010100010110011010101001110000010110100111100011001011001011111012222121222122121121212221111221221122111111122222211221112121211221211111111111111111111111", "positions_angstrom": [[4.192, 7.309, 6.21], [10.113, 2.678, 6.886], [5.676, 0.878, 5.088], [5.306, 0.927, 10.81], [7.445, 2.252, 6.593], [6.748, 6.223, 17.61], [2.158, 2.069, 6.364], [6.711, 4.775, 16.859], [2.629, 6.923, 5.982], [0.859, 3.142, 18.933], [1.363, 6.406, 8.31], [8.411, 10.323, 14.339], [7.486, 5.762, 8.544], [6.693, 7.176, 8.431], [5.198, 10.013, 5.907], [9.225, 9.037, 9.995], [8.448, 8.192, 6.343], [7.821, 5.325, 10.034], [2.176, 7.471, 10.635], [10.499, 6.681, 5.943], [5.989, 3.708, 5.22], [3.88, 6.777, 12.663], [2.499, 5.011, 11.311], [3.377, 1.341, 7.16], [9.624, 10.202, 11.044], [1.363, 6.176, 6.683], [5.327, 9.829, 11.276], [5.959, 2.256, 5.97], [6.802, 9.903, 12.127], [1.162, 3.162, 7.046], [6.44, 9.789, 6.928], [8.374, 5.733, 12.463], [0.892, 7.019, 9.714], [0.101, 8.405, 9.4], [8.837, 1.728, 7.19], [5.156, 6.067, 5.85], [8.263, 9.516, 8.746], [6.666, 4.734, 7.59], [5.213, 7.354, 9.048], [1.207, 2.083, 15.368], [4.788, 8.552, 5.304], [6.363, 3.305, 11.048], [4.548, 6.292, 10.072], [4.737, 2.256, 7.07], [7.111, 1.819, 13.217], [1.644, 3.34, 8.602], [6.424, 5.077, 5.996], [7.014, 0.282, 13.606], [4.607, 8.457, 16.222], [5.378, 0.712, 17.715], [0.276, 1.129, 16.252], [8.926, 6.031, 7.861], [8.643, 1.626, 8.798], [3.774, 10.405, 6.576], [4.946, 2.561, 11.155], [8.808, 6.198, 11.007], [4.245, 7.67, 7.807], [7.83, 5.786, 5.495], [5.367, 8.761, 10.039], [1.404, 4.589, 6.359], [0.913, 6.43, 15.293], [1.049, 8.015, 14.982], [8.938, 6.659, 6.35], [8.978, 0.225, 6.578], [3.877, 2.974, 10.018], [2.813, 1.052, 8.657], [10.373, 6.044, 10.563], [2.432, 2.325, 9.631], [1.704, 1.892, 11.019], [3.312, 6.382, 11.213], [8.491, 7.809, 10.842], [8.029, 9.513, 7.136], [7.777, 9.336, 20.229], [9.538, 1.325, 23.486], [4.29, 9.158, 22.384], [0.791, 7.719, 23.909], [6.039, 1.323, 23.486], [2.655, 0.241, 19.854], [9.538, 6.574, 23.484], [4.491, 6.592, 19.397], [2.54, 8.041, 22.092], [7.788, 9.161, 22.388], [2.539, 6.571, 23.482], [4.243, 4.237, 20.224], [0.786, 5.278, 23.851], [0.789, 3.907, 22.383], [9.606, 5.535, 19.766], [7.784, 5.281, 23.858], [4.481, 8.281, 14.033], [0.73, 9.612, 20.18], [7.79, 2.473, 23.912], [0.756, 4.051, 20.325], [6.039, 2.793, 22.096], [6.083, 8.876, 18.394], [7.79, 7.722, 23.912], [4.288, 7.719, 23.91], [7.787, 3.911, 22.386], [4.129, 9.529, 12.326], [7.873, 7.877, 18.351], [5.904, 0.128, 19.664], [10.022, 1.969, 19.202], [2.539, 2.791, 22.091], [4.287, 2.47, 23.91], [4.065, 8.182, 18.192], [7.784, 0.032, 23.86], [9.527, 0.072, 21.901], [1.899, 1.848, 18.91], [8.175, 4.041, 16.715], [0.791, 2.469, 23.91], [2.534, 0.067, 21.9], [2.682, 5.561, 19.7], [7.915, 6.625, 19.925], [0.491, 3.583, 15.158], [9.331, 10.276, 16.246], [2.484, 9.498, 18.26], [0.492, 8.76, 16.349], [10.126, 4.063, 18.13], [0.789, 9.157, 22.384], [9.538, 8.046, 22.096], [6.034, 0.07, 21.9], [0.786, 0.028, 23.853], [4.289, 3.908, 22.383], [2.536, 5.317, 21.899], [9.704, 6.696, 17.914], [6.188, 3.808, 18.148], [6.039, 6.571, 23.485], [6.033, 5.32, 21.898], [8.258, 2.769, 18.377], [7.554, 1.34, 19.716], [0.808, 6.72, 19.972], [4.289, 0.028, 23.856], [8.136, 1.061, 17.121], [6.04, 8.044, 22.097], [4.226, 9.3, 20.169], [9.526, 5.321, 21.899], [10.074, 5.153, 16.163], [9.31, 0.166, 19.863], [9.538, 2.795, 22.096], [2.539, 1.322, 23.483], [0.817, 8.179, 18.445], [4.288, 5.277, 23.855], [4.316, 1.363, 19.921], [8.04, 4.061, 20.065], [2.123, 4.199, 18.312], [5.765, 4.518, 15.594], [6.058, 5.29, 19.758], [7.856, 8.712, 16.368], [8.261, 7.726, 13.946], [5.798, 10.085, 14.469], [6.07, 7.078, 13.939], [0.088, 8.572, 13.757], [4.356, 2.964, 12.626], [8.654, 5.894, 15.123], [7.937, 1.56, 10.828], [9.495, 9.386, 18.278], [6.104, 9.848, 16.495], [1.283, 1.411, 13.82], [6.33, 4.607, 13.383], [2.138, 3.52, 12.865], [4.01, 2.679, 17.792], [2.49, 8.545, 14.432], [2.713, 2.338, 15.865], [1.333, 10.126, 12.399], [2.423, 6.964, 18.045]]}, "structure_after_r2SCAN": {"cell_angstrom": [10.5, 10.5, 29.0], "elements": "Si O O O O O O Si O Si O O Si O Si Si O O O O O O O Si O Si Si Si O Si O O Si O Si O O O Si Si O O O O O O Si Si O O O O O O Si Si O O O O O Si Si O O O O Si O Si O Si O Hf Hf O Hf Hf Hf O O Hf Hf O O Hf Hf O Hf O O O O O O O Hf O Hf Hf O O O Hf O O O O O O Hf O O Hf O O O Hf O O O Hf O O O Hf O Hf O O O O O O O Hf Hf O Hf Hf O O O O O Sc O Pr O O O O O Pr O Sc O Pr Pr Pr O O Pr O", "tags": "00010101010100010110011010101001110000010110100111100011001011001011111012222121222122121121212221111221221122111111122222211221112121211221211111111111111111111111", "positions_angstrom": [[4.192, 7.309, 6.21], [10.113, 2.678, 6.886], [5.676, 0.878, 5.088], [5.241, 0.877, 10.751], [7.445, 2.252, 6.593], [6.698, 5.702, 17.337], [2.158, 2.069, 6.364], [6.639, 4.282, 16.528], [2.629, 6.923, 5.982], [0.812, 2.603, 18.525], [1.363, 6.406, 8.31], [8.34, 9.974, 14.142], [7.486, 5.762, 8.544], [6.693, 7.176, 8.431], [5.198, 10.013, 5.907], [9.209, 8.978, 9.986], [8.448, 8.192, 6.343], [7.798, 5.268, 10.011], [2.174, 7.388, 10.656], [10.499, 6.681, 5.943], [5.989, 3.708, 5.22], [3.784, 6.45, 12.613], [2.417, 4.838, 11.115], [3.377, 1.341, 7.16], [9.596, 10.15, 11.024], [1.363, 6.176, 6.683], [5.261, 9.782, 11.18], [5.959, 2.256, 5.97], [6.751, 9.808, 11.966], [1.162, 3.162, 7.046], [6.44, 9.789, 6.928], [8.542, 5.531, 12.367], [0.902, 6.985, 9.709], [0.13, 8.395, 9.447], [8.837, 1.728, 7.19], [5.156, 6.067, 5.85], [8.263, 9.516, 8.746], [6.666, 4.734, 7.59], [5.213, 7.354, 9.048], [1.116, 1.753, 15.089], [4.788, 8.552, 5.304], [6.397, 3.212, 11.016], [4.545, 6.261, 10.043], [4.737, 2.256, 7.07], [7.143, 1.639, 13.187], [1.644, 3.34, 8.602], [6.424, 5.077, 5.996], [6.978, 0.088, 13.476], [4.631, 8.03, 15.89], [5.307, 0.246, 17.412], [0.179, 0.798, 15.983], [8.926, 6.031, 7.861], [8.643, 1.626, 8.798], [3.774, 10.405, 6.576], [4.95, 2.519, 11.079], [8.856, 6.095, 10.927], [4.245, 7.67, 7.807], [7.83, 5.786, 5.495], [5.345, 8.77, 9.93], [1.404, 4.589, 6.359], [0.585, 6.09, 14.78], [0.96, 7.67, 14.599], [8.938, 6.659, 6.35], [8.978, 0.225, 6.578], [3.942, 2.979, 9.913], [2.813, 1.052, 8.657], [10.391, 5.96, 10.459], [2.468, 2.348, 9.605], [1.779, 1.852, 10.981], [3.261, 6.183, 11.124], [8.508, 7.716, 10.822], [8.029, 9.513, 7.136], [7.762, 8.776, 19.848], [9.507, 0.729, 23.088], [4.259, 8.562, 21.987], [0.76, 7.123, 23.511], [6.008, 0.727, 23.088], [2.616, -0.297, 19.469], [9.507, 5.978, 23.087], [4.455, 6.058, 19.029], [2.509, 7.446, 21.694], [7.757, 8.565, 21.99], [2.508, 5.975, 23.084], [4.196, 3.681, 19.802], [0.755, 4.683, 23.454], [0.758, 3.312, 21.985], [9.578, 4.979, 19.388], [7.753, 4.685, 23.46], [4.444, 8.008, 13.802], [0.717, 9.057, 19.799], [7.759, 1.877, 23.514], [0.699, 3.475, 19.938], [6.008, 2.198, 21.699], [6.075, 8.395, 18.042], [7.759, 7.127, 23.515], [4.257, 7.124, 23.513], [7.756, 3.315, 21.988], [4.053, 9.374, 12.176], [7.846, 7.371, 18.016], [5.859, -0.377, 19.323], [9.982, 1.417, 18.806], [2.508, 2.195, 21.693], [4.256, 1.874, 23.513], [4.062, 7.661, 17.822], [7.753, -0.564, 23.463], [9.496, -0.524, 21.503], [1.869, 1.321, 18.533], [8.083, 3.496, 16.375], [0.76, 1.874, 23.512], [2.504, -0.529, 21.502], [2.646, 5.03, 19.312], [7.927, 6.095, 19.574], [0.394, 3.246, 14.858], [9.352, 9.831, 15.942], [2.475, 8.966, 17.873], [0.468, 8.329, 16.033], [10.063, 3.528, 17.746], [0.758, 8.562, 21.986], [9.507, 7.45, 21.699], [6.003, -0.525, 21.503], [0.755, -0.567, 23.456], [4.258, 3.313, 21.986], [2.505, 4.721, 21.501], [9.666, 6.163, 17.509], [6.13, 3.282, 17.804], [6.008, 5.976, 23.087], [6.002, 4.724, 21.501], [8.204, 2.23, 18.024], [7.525, 0.805, 19.394], [0.776, 6.167, 19.578], [4.258, -0.567, 23.458], [8.015, 0.467, 16.837], [6.009, 7.448, 21.699], [4.19, 8.752, 19.778], [9.496, 4.725, 21.502], [9.851, 4.76, 15.812], [9.271, -0.37, 19.494], [9.508, 2.2, 21.699], [2.508, 0.726, 23.086], [0.816, 7.659, 18.07], [4.258, 4.682, 23.457], [4.262, 0.826, 19.619], [7.998, 3.512, 19.686], [2.057, 3.689, 17.939], [5.602, 4.108, 15.338], [6.022, 4.759, 19.375], [7.878, 8.212, 16.044], [8.264, 7.435, 13.76], [5.728, 9.9, 14.283], [6.08, 6.899, 13.545], [0.026, 8.407, 13.463], [4.366, 2.892, 12.546], [8.281, 5.384, 14.881], [7.862, 1.385, 10.782], [9.484, 8.86, 17.933], [6.172, 9.467, 16.216], [1.212, 1.138, 13.559], [6.431, 4.427, 13.221], [2.141, 3.373, 12.808], [3.968, 2.208, 17.488], [2.426, 8.174, 14.161], [2.619, 2.021, 15.577], [1.361, 9.907, 12.131], [2.407, 6.443, 17.652]]}, "notes_on_the_results": {"known_limit": "Where our DFT code holds a lanthanide's 4f shell in the core, it uses pslibrary's PAW files with an added f projector. That projector was set by agreement with VASP, so a repeat in VASP isn't wholly independent. "}, "run_times": ["melt and quench of 2 cells with the learned potential PET-MAD, 64 runs (164 atoms): 2,229 to 6,141 s each on 4 vCPUs (AMD EPYC, Intel Xeon).", "r²SCAN relaxation in our DFT code, 128 runs (164 atoms): 141 to 1,591 s each on 16 vCPUs (AMD EPYC, Intel Xeon).", "HSE06 single point in our DFT code, 4 runs (164 atoms): 401 to 1,098 s each on 16 vCPUs (AMD EPYC, Intel Xeon)."]}